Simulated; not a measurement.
{"formula": "MgSiP2", "space_group": "I-42d", "property": "the band gap in the modified Becke–Johnson potential, a semilocal stand-in for a hybrid", "method": {"name": "the mBJ potential, starting from the crystal as relaxed in r²SCAN", "program": "VASP 6.6.1", "run_in": "mBJ", "in_general": "Tran and Blaha's potential (2009) is made for gaps. It is self-consistent on the ground state's structure and magnetic order, without spin–orbit coupling. In our tests against measured gaps, it erred by 0.2 eV without bias for 29 common s–p semiconductors, where r²SCAN was 0.55 too low. mBJ averaged 0.7 too low for wide-gap insulators, 0.4 for empty d shells and 1.3 for copper(I). Open d shells can be far off. VASP gives the potential and its levels, and our own scripts find the band edges.", "caveats": ["The authors of mBJ fitted its two parameters to the measured band gaps of 23 solids, and this crystal may have been among them."]}, "values": {"band_gap_in_mBJ_in_eV": 2.11, "excess_of_the_least_direct_gap_over_the_band_gap_in_mBJ_in_eV": 0}, "structure": {"cell": {"a": 5.721, "c": 10.195}, "sites": [["Mg", "4a", 0, 0, 0], ["Si", "4b", 0, 0, 0.5], ["P", "8d", 0.2927, 0.25, 0.125]], "relaxed_in": "r²SCAN", "starting_structure": "a calculated one from the Open Quantum Materials Database"}, "notes_on_the_results": {"notes": ["Band gap in mBJ, by VASP, on the structure that r²SCAN gave: 2.11 eV, direct, at Γ.", "The potential's strength c, which follows from the cell's mean of |∇ρ|/ρ, is 1.17. Becke and Johnson's own potential has c = 1.", "Band gap in r²SCAN itself, by our DFT code in the ground state: 1.62 eV, direct, at Γ."]}, "run_times": {"this_calculation": ["VASP, mBJ ground state and band-edge search (8 atoms, 75 k-points): 62 s on 16 vCPUs (Intel Xeon)."]}}